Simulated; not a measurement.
{"step": "CH2C(O)CHC(CH)O* + O* → CH2C(O)CHC(C)O* + OH*", "face": "Rh(100)", "about": "Part of a network of reactions for the thermal atomic layer deposition of Rh on itself. The slab was cut from the crystal at rev-vdW-DF2's lattice (a = 3.811 Å), and is 7.6 Å thick, with its lowest 60% of atoms held. In rev-vdW-DF2 its surface energy is 14% above that of the lowest face that was tried, (111). In rev-vdW-DF2's tests of this slab with Cl, CO and an adatom, a finer k-mesh than the energies' moved an energy of adsorption by up to 0.01 eV (0.6%), a wider cell (where the site was the same) by 0.007 eV (0.4%), and more held layers by 0.02 eV (1.1%), where the percentages are of those energies' mean size.", "method": "Plane-wave PAW DFT in our DFT code. rev-vdW-DF2 made the structures and vibrations, from starts that learned potentials proposed, and r²SCAN+rVV10, optB88-vdW and RPBE are single points on those structures. optB88-vdW is close kin to rev-vdW-DF2, so their agreement shows little, and RPBE has no dispersion, so it binds large fragments too weakly. A star marks what is adsorbed. Each fragment is alone in its cell on a clean face, where a film that grows is crowded and rough. Energies are electronic, with no zero-point energy unless they say so. The slab is Rh80, with its lowest 48 atoms held, in a cell of 1.16 nm² by 25 Å, with a dipole correction. Its k-mesh is 2×2 shifted for structures and 3×3 for energies, which are extrapolated from a Gaussian smearing of 0.2 eV. Each energy had a search for lower electronic states. rev-vdW-DF2's also tested for a magnet, and the other methods have spin only where it found one. Wavenumbers are with the slab held still, so by the reduced mass the stretch of a bond to one of its atoms is too low, by up to about half where that atom is much the lighter. Reactants and products are each at their lowest found, and apart, from runs that aren't among those timed here. Atoms count as bonded within 1.22 times the sum of their covalent radii plus 0.1 Å, and hollows of different stacking aren't told apart.", "search": "The learned potential PET-MAD began 18 scans and 40 guesses with the bonds half made, and refined the lowest, which it also tried at 24 other places. Another learned potential climbed from 32 copies of the lowest tops. DFT tried 2 of the lowest paths, and a lower one may exist. Moves between sites and conformers are taken to be faster than the step. One calculator jumped between all these structures, which is the likely cause of any warning on its trajectory's energy.", "known_errors": ["Against 15 barriers of small molecules on Ru, Rh, Ir and NiAl, derived from measurements (three are those of functionals that match molecular beams, one of them RPBE), the mean absolute error was 0.41 eV (46% of the mean size) in rev-vdW-DF2, 0.50 (55%) in r²SCAN+rVV10, 0.35 (39%) in optB88-vdW and 0.16 (18%) in RPBE. On average rev-vdW-DF2 put the 7 from the gas 0.56 eV (77%) too low, the 5 splittings on the surface 0.29 eV (31%) too low and the 3 recombinations 0.28 eV (22%) too high. In rev-vdW-DF2, 29 differences between them of over 0.2 eV (0.87 on average) were 58% off, and 86% had the right sign. So rev-vdW-DF2 missed our pass mark (0.2 eV and 25%, with differences under 50% off and 85% right in sign). RPBE met it. Trends between faces are barely tested. No measured case had a halogen, a precursor or a large ligand, or was on Mo or a silicide.", "A random 162 steps were searched again on PET-MAD alone, about three times as hard and from another seed. In rev-vdW-DF2 its top was over 0.1 eV lower (about 14% of a typical barrier) in 24, and that much higher in 11. Only 10 of the lower ones were converged saddles that lead to the products, and those were at most 0.5 eV lower.", "As a test of the program alone, VASP made r²SCAN+rVV10 single points on the same structures for 1099 steps of smaller fragments without spin. Its barriers differed from our DFT code's by a mean 0.004 eV (0.6% of their mean size), and by at most 0.03."], "outcome": "The top is a saddle that was converged on DFT's forces, with a negative curvature along its mode. DFT relaxations from its two sides gave the structures before and after it. Those could stop at 0.05 eV/Å, so either may be a shelf and no true minimum.", "top_above_the_reactants_eV": {"rev-vdW-DF2": 1.07, "r²SCAN+rVV10": 1.17, "optB88-vdW": 1.1, "RPBE": 1.08, "range": "0.10 eV, 9% of their mean size (0.10 eV without RPBE)"}, "reaction_energy_eV": {"rev-vdW-DF2": -0.07, "r²SCAN+rVV10": -0.01, "optB88-vdW": -0.04, "RPBE": -0.38, "range": "0.37 eV, 296% of their mean size (0.06 eV without RPBE)", "signs": "too near zero to tell"}, "rates": {"about": "By transition-state theory, at kT/h over the highest in free energy of the top and the two sides, with no tunnelling, diffusion or count of equivalent paths. Where two fragments meet, a constant is per site, and is to be multiplied by both coverages. The adsorbate's atoms vibrate harmonically on a rigid slab, with imaginary modes and those under 50 cm⁻¹ raised to that, which understates the entropy of what is loosely bound.", "°C": [200, 300, 400], "forward": {"rev-vdW-DF2_zero_point_change_to_the_top_eV": -0.11, "rev-vdW-DF2_prefactor_over_the_top_at_300_°C_per_s": "3.7e+12", "log10_rate_constant_per_s": {"rev-vdW-DF2": [2.4, 4.2, 5.4], "r²SCAN+rVV10": [1.3, 3.3, 4.7], "optB88-vdW": [2.1, 3.9, 5.2], "RPBE": [2.2, 4.1, 5.3], "range": [1.1, 0.9, 0.7], "range_without_RPBE": [1.1, 0.9, 0.7]}}, "backward": {"rev-vdW-DF2_zero_point_change_to_the_top_eV": -0.13, "rev-vdW-DF2_prefactor_over_the_top_at_300_°C_per_s": "7.1e+11", "log10_rate_constant_per_s": {"rev-vdW-DF2": [1.1, 2.9, 4.3], "r²SCAN+rVV10": [0.7, 2.6, 4.0], "optB88-vdW": [1.2, 3.0, 4.3], "RPBE": [-2.3, 0.2, 1.9], "range": [3.5, 2.8, 2.4], "range_without_RPBE": [0.5, 0.4, 0.3]}}}, "in_rev-vdW-DF2": {"apart": {"CH2C(O)CHC(CH)O*": "C to 2 Rh (×2); O to 1 Rh; C to 1 Rh (×3); O to 2 Rh", "O*": "O to 4 Rh", "CH2C(O)CHC(C)O*": "C to 4 Rh; C to 1 Rh (×3); O to 2 Rh", "OH*": "O to 2 Rh"}, "along_the_path": {"before": {"eV_against_the_top_on_the_structures_mesh": -0.91, "parting_C1–H2_Å": 1.1, "forming_H2–O12_Å": 2.71, "bonded": "C to 2 Rh (×2); O to 1 Rh; C to 1 Rh (×3); O to 2 Rh (×2)"}, "top": {"eV_against_the_top_on_the_structures_mesh": 0.0, "parting_C1–H2_Å": 1.36, "forming_H2–O12_Å": 1.31, "bonded": "C to 2 Rh; C to 1 Rh (×3); O to 1 Rh; O to 2 Rh (×2)"}, "after": {"eV_against_the_top_on_the_structures_mesh": -1.04, "parting_C1–H2_Å": 3.18, "forming_H2–O12_Å": 0.98, "bonded": "C to 4 Rh; C to 2 Rh; O to 1 Rh; C to 1 Rh (×3); O to 2 Rh (×2)"}}, "at_the_top": {"bonds_to_the_slab_Å": {"C1–Rh(s)": [1.96, 1.99], "C3–Rh(s)": [2.54], "O4–Rh(s)": [2.09], "C5–Rh(s)": [2.15], "C8–Rh(s)": [2.13], "O11–Rh(s)": [2.14, 2.17], "O12–Rh(s)": [1.98, 1.99]}, "own_bonds_Å": {"C1–H2": 1.36, "C1–C3": 1.47, "C3–O4": 1.31, "C3–C5": 1.46, "C5–C7": 1.45, "C7–C8": 1.44, "C7–O11": 1.34}, "bader_charge_e": -1.56, "bader_charges_e": {"C1": -0.38, "C3": 0.69, "O4": -1.01, "C5": -0.1, "C7": 0.58, "C8": -0.1, "O11": -1.01, "O12": -0.82}, "work_function_eV": {"clean": 5.37, "with_it": 5.2}, "d_band_centre_of_the_bonded_atoms_when_clean_eV": -1.69, "largest_move_of_a_slab_atom_Å": 0.13, "wavenumbers_cm-1": "1608i 123 145 190 264 296 314 347 359 376 400 421 441 481 523 566 591 624 666 701 815 864 904 922 981 1031 1146 1178 1239 1264 1280 1360 1413 3004 3060 3089", "structure_Å": "C1 0.00 0.00 1.41; H2 1.32 0.02 1.75; C3 -1.36 0.14 1.95; O4 -2.07 -0.94 2.13; C5 -2.03 1.43 2.16; H6 -2.97 1.38 2.72; C7 -1.43 2.74 1.98; C8 -2.18 3.95 2.19; H9 -3.15 3.85 2.69; H10 -1.59 4.82 2.50; O11 -0.14 2.84 1.67; O12 2.60 0.04 1.49; Rh(s) 0.22 -1.35 0.01; Rh(s) 0.27 1.43 0.06; Rh(s) -2.48 1.42 0.06; Rh(s) -2.48 -1.33 0.12; Rh(s) -2.47 4.13 0.08; Rh(s) 0.29 4.18 0.05; Rh(s) 2.93 -1.33 0.11; Rh(s) 2.95 1.43 0.11"}}, "run_times": ["a search for a fragment's poses with the learned potential PET-MAD (91 atoms): 847 s on 16 vCPUs (AMD EPYC).", "a search for a step's saddles with the learned potential PET-MAD (92 atoms): 2,278 s on 16 vCPUs (AMD EPYC).", "rev-vdW-DF2 search for a saddle and its ends in our DFT code, with the learned potential PET-MAD choosing the steps (92 atoms): 945 s on 16 vCPUs (Intel Xeon).", "rev-vdW-DF2 relaxation of a slab in our DFT code (80 atoms): 67 s on 16 vCPUs (Intel Xeon).", "rev-vdW-DF2 single point on a slab in our DFT code, with a search for lower electronic states, 3 runs (80 to 92 atoms): 36 to 525 s each on 16 vCPUs (AMD EPYC).", "r²SCAN+rVV10 single point on a slab in our DFT code, with a search for lower electronic states, 2 runs (80 to 92 atoms): 157 to 182 s each on 16 vCPUs (AMD EPYC).", "optB88-vdW single point on a slab in our DFT code, with a search for lower electronic states, 2 runs (80 to 92 atoms): 70 to 129 s each on 16 vCPUs (AMD EPYC, Intel Xeon).", "RPBE single point on a slab in our DFT code, with a search for lower electronic states, 2 runs (80 to 92 atoms): 60 to 153 s each on 16 vCPUs (AMD EPYC, Intel Xeon).", "searches for saddles and their ends with a learned potential, and not DFT (92 atoms): 6 s on one shared H100.", "rev-vdW-DF2 force constants of an adsorbate by finite differences in our DFT code, 2 runs (92 atoms): 1,030 to 1,617 s each on 16 vCPUs (AMD EPYC, Intel Xeon)."]}